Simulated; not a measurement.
{"compound": "Sm(C2H12B2N)3", "formula": "C6H36B6N3Sm", "g_per_mol": 365.6, "ligands_with_charges_guessed_from_their_bond_lengths": {"C2H12B2N": "[BH3-][N+]([BH3-])(C)C"}, "crystal": "The start is a measured structure (at 193 K, Scott R. Daly et al., 2010, doi:10.1021/ja9098005; COD 4101918). As it's used here, it's in P2_1/c and is made of endless chains, with 4 C6H36B6N3Sm in a primitive cell.", "method": "Plane-wave PAW DFT in VASP 6.6.1, at 520 eV, without spin–orbit coupling. rev-vdW-DF2 relaxed the crystal, with its cell and in its starting symmetry unless a mode at Γ proved clearly unstable, and the free molecule. r²SCAN-D4, r²SCAN+rVV10 and, in all but the dearest crystals, PBE0-D4 are single points on those structures. The compound is taken to stay this crystal and to evaporate whole: melting, other crystal forms, the loss of a ligand and decomposition weren't calculated, so a value doesn't show that it can be sublimed. Each molecule is in a cube that keeps it over 9 Å from its images, with a dipole correction. The crystal's k-mesh is 2×2×1 for its energies, in a primitive cell of 10.0×11.3×15.7 Å, and repeats over at least 10.5 Å for its relaxation. PBE0's exact exchange is cut off at 7 Å in both phases. No other size of molecule was tried in the vapour. Its vibrations weren't calculated, so it has no vapour pressure, and the crystal's stability is untested.", "known_errors": ["In a check against measurements, rev-vdW-DF2 met our marks for enthalpies and temperatures, but missed our mark for changes between like compounds. They're mostly halides, carbonyls, cyclopentadienyls and β-diketonates, with no amide or alkoxide. Some vibrations, single points and gases' shapes were redone after its first scores.", "On 69 measured crystals the enthalpy's mean error was 13% in rev-vdW-DF2, 13% in r²SCAN-D4, 19% in r²SCAN+rVV10 and 11% in PBE0-D4, with biases of +8%, +3%, +17% and +3%. Part of that is the measurements', as two of one compound differ by 13% on average, in the 39 that have several. In rev-vdW-DF2 the change between 92 like pairs was off by 14 kJ/mol (81% of its mean size), with the right sign in 40 of the 53 changes of 10 kJ/mol or more.", "On 29, the kelvins at which a measured pressure is reached were off by 8%, 12%, 8% and 12%, in that order of methods, and the pressures by a mean 1.0, 1.6, 1.0 and 1.7 powers of ten. For the 16 metal-organics, hypothetical packings included, log10 of the calculated pressure over the measured one averaged +1.2, +1.9, +0.1 and +2.4, and 9 M(acac)3's entropies of sublimation were 12 to 20% too high, which r²SCAN+rVV10's high enthalpies offset.", "Hypothetical packings were off by 24% in 25 enthalpies and 15% in 6 temperatures, in rev-vdW-DF2. The worst temperature, ZrBr4's, was off by -44%.", "A second DFT program, our DFT code, repeated 44 early crystals' static energies on the same structures. It differed by a mean 1.5% in r²SCAN+rVV10, but was always lower in rev-vdW-DF2: by 4 to 7% for compounds with carbon, and by up to 18% for halides.", "In small crystals, 680 eV (six tested) or finer grids (five) moved the static energies by 0.6% at most. Another 3 Å on the least vacuum and the mesh's least repeat (eleven) moved them by up to 0.3%, or 2% in SbI3. A larger cell for the vibrations moved six crystals' entropies by up to 1.6%, and their lowest optical modes by up to 7%, but in 39 whose first cell had forces of over 0.04 eV/Å it moved the entropy by up to 6%, and in 17 of those a low mode by 10 to 58%. ", "For a random 30 early molecules of over 35 atoms, a longer search of the gas's shapes, from another seed, gained at most 0.6 kJ/mol (0.3% of the static energy). "], "spin": {"net_unpaired_electrons": "0", "about": "No other spin of the crystal's own molecule was calculated. The 4f shell of Sm is held in the core, and isn't counted."}, "sublimation": [{"change": "Sm(C2H12B2N)3, crystal → Sm(C2H12B2N)3, gas", "static_energy_kJ_per_mol": {"rev-vdW-DF2": 137.1, "r²SCAN-D4": 115.1, "r²SCAN+rVV10": 132.9, "PBE0-D4": 113.6, "range": "23.5 kJ/mol, 19% of their mean size"}, "enthalpy_at_298_K_kJ_per_mol_guessed_as_2RT_less": {"rev-vdW-DF2": 132.1, "r²SCAN-D4": 110.1, "r²SCAN+rVV10": 128.0, "PBE0-D4": 108.7, "range": "23.4 kJ/mol, 20% of their mean size"}}, {"change": "2 Sm(C2H12B2N)3, crystal → Sm2B12C12H72N6 (the dimer), gas", "static_energy_kJ_per_mol": {"rev-vdW-DF2": 214.2, "r²SCAN-D4": 173.4, "r²SCAN+rVV10": 205.0, "PBE0-D4": 171.1, "range": "43.1 kJ/mol, 23% of their mean size"}, "enthalpy_at_298_K_kJ_per_mol_guessed_as_2RT_less": {"rev-vdW-DF2": 209.2, "r²SCAN-D4": 168.4, "r²SCAN+rVV10": 200.1, "PBE0-D4": 166.2, "range": "43.0 kJ/mol, 23% of their mean size"}}], "parts_of_the_first_static_energy_kJ_per_mol": {"the_D4_term_of_r²SCAN-D4": 72.2, "the_D4_term_of_PBE0-D4": 117.8}, "in_rev-vdW-DF2": {"crystal": {"density_g_per_cm3": 1.389, "space_group": "P2_1/c", "hall_symbol": "-P 2ybc", "cell_Å_and_degrees": [15.666, 9.975, 11.272, 90.0, 97.022, 90.0], "fractional_sites": "Sm 0.7648 0.1590 0.3365; N 0.7415 0.8412 0.4367; N 0.5883 0.3596 0.2958; N 0.9344 0.2182 0.1725; C 0.8062 0.7338 0.4701; C 0.6551 0.7912 0.4575; C 0.5794 0.4691 0.2055; C 0.5108 0.3576 0.3603; C 0.9825 0.1076 0.1220; C 0.9732 0.3489 0.1441; B 0.7420 0.8797 0.3004; B 0.7648 0.9692 0.5161; B 0.6712 0.3826 0.3886; B 0.5975 0.2197 0.2328; B 0.8364 0.2128 0.1210; B 0.9401 0.2040 0.3129; H 0.8703 0.7731 0.4597; H 0.7918 0.6462 0.4115; H 0.8044 0.7048 0.5640; H 0.6380 0.7031 0.4009; H 0.6077 0.8712 0.4347; H 0.6558 0.7633 0.5521; H 0.5224 0.4506 0.1400; H 0.6372 0.4715 0.1596; H 0.5716 0.5658 0.2497; H 0.5031 0.4557 0.4024; H 0.5192 0.2797 0.4297; H 0.4532 0.3359 0.2971; H 0.9804 0.1217 0.0249; H 0.9523 0.0115 0.1400; H 0.0498 0.1077 0.1641; H 0.0399 0.3534 0.1880; H 0.9355 0.4306 0.1772; H 0.9726 0.3595 0.0469; H 0.7266 0.7832 0.2356; H 0.7725 0.9456 0.6225; H 0.6668 0.4824 0.4489; H 0.5357 0.1937 0.1605; H 0.8281 0.2264 0.0117; H 0.0139 0.2119 0.3603; H 0.6853 0.9653 0.2736; H 0.8133 0.9274 0.2881; H 0.8331 0.0159 0.4883; H 0.7058 0.0525 0.4917; H 0.6789 0.2832 0.4553; H 0.7348 0.3910 0.3321; H 0.6071 0.1335 0.3124; H 0.6621 0.2235 0.1788; H 0.8072 0.1009 0.1415; H 0.7981 0.3024 0.1675; H 0.8959 0.2949 0.3492; H 0.9106 0.0931 0.3363"}, "gas": {"Sm(C2H12B2N)3": {"search": "The learned potential OrbMol-v2 relaxed 32 shaken starts, with its groups turned and its ligands swung about the metal. DFT relaxed the shape that it has in the crystal's start, and the potential's lowest. They ended within 0.3 kJ/mol.", "net_unpaired_electrons": 0, "ligand_atoms_at_bonding_distance": "Sm has 6 B and 12 H", "dipole_D": 0.03, "structure_Å": "Sm 0.000 0.000 0.000; N 1.295 2.702 -1.475; N -2.813 -1.359 -1.180; N 1.518 -1.343 2.655; C 2.718 3.129 -1.401; C 0.544 3.674 -2.313; C -3.751 -2.216 -0.406; C -3.333 -1.207 -2.565; C 2.451 -0.632 3.569; C 1.371 -2.749 3.116; B 0.682 2.679 -0.010; B 1.208 1.263 -2.142; B -1.387 -2.056 -1.222; B -2.719 0.072 -0.499; B 0.098 -0.632 2.690; B 2.117 -1.327 1.184; H 3.275 2.411 -0.786; H 2.782 4.127 -0.941; H 3.149 3.151 -2.413; H 0.602 4.674 -1.859; H -0.507 3.361 -2.365; H 0.967 3.694 -3.328; H -4.743 -1.741 -0.374; H -3.370 -2.326 0.618; H -3.821 -3.208 -0.876; H -3.404 -2.196 -3.042; H -2.640 -0.578 -3.138; H -4.322 -0.727 -2.539; H 2.044 -0.641 4.591; H 2.558 0.408 3.231; H 3.436 -1.123 3.549; H 2.351 -3.247 3.097; H 0.685 -3.276 2.440; H 0.958 -2.764 4.135; H 0.725 3.768 0.519; H 1.680 1.249 -3.257; H -1.428 -3.146 -1.747; H -3.796 0.622 -0.443; H -0.378 -0.620 3.803; H 3.196 -1.873 1.126; H -0.504 2.304 -0.086; H 1.335 1.863 0.651; H 1.828 0.457 -1.422; H 0.013 0.948 -2.185; H -0.608 -1.321 -1.859; H -0.994 -2.164 -0.054; H -1.933 0.750 -1.173; H -2.267 -0.069 0.654; H 0.233 0.539 2.286; H -0.645 -1.254 1.920; H 1.318 -1.911 0.427; H 2.224 -0.143 0.841"}, "Sm2B12C12H72N6 (the dimer)": {"search": "The learned potential OrbMol-v2 relaxed 40 shaken starts, with its groups turned and its ligands swung about the metal. DFT relaxed the shape that it has in the crystal's start, and the potential's lowest. The second ended lower, by 4.7 kJ/mol.", "net_unpaired_electrons": 0, "ligand_atoms_at_bonding_distance": "Sm has 6 B and 13 H (×2)", "dipole_D": 0.04, "structure_Å": "Sm -2.308 0.068 1.316; Sm 2.312 -0.088 -1.310; N -2.976 -1.990 3.925; N -3.285 3.309 1.547; N -2.164 -1.288 -1.854; N 2.824 2.162 -3.790; N 2.180 1.116 1.922; N 3.413 -3.267 -1.762; C -3.323 -3.422 3.732; C -2.989 -1.680 5.378; C -2.949 4.450 0.656; C -4.176 3.788 2.635; C -1.667 -2.616 -2.302; C -2.655 -0.527 -3.034; C 2.794 1.960 -5.262; C 3.137 3.585 -3.502; C 2.693 0.309 3.060; C 1.665 2.412 2.436; C 4.285 -3.635 -2.907; C 3.161 -4.476 -0.935; B -1.536 -1.692 3.338; B -4.035 -1.067 3.184; B -4.016 2.184 0.700; B -1.952 2.713 2.158; B -3.338 -1.493 -0.796; B -1.027 -0.494 -1.122; B 3.936 1.221 -3.156; B 1.414 1.777 -3.180; B 1.048 0.336 1.164; B 3.339 1.390 0.864; B 4.122 -2.164 -0.869; B 2.032 -2.697 -2.287; H -4.327 -3.617 4.138; H -3.319 -3.647 2.657; H -2.581 -4.056 4.240; H -2.248 -2.305 5.897; H -2.732 -0.622 5.517; H -3.994 -1.865 5.787; H -2.290 4.092 -0.146; H -3.871 4.856 0.213; H -2.430 5.230 1.232; H -5.100 4.200 2.201; H -4.430 2.942 3.287; H -3.661 4.561 3.225; H -0.851 -2.487 -3.028; H -1.285 -3.167 -1.433; H -2.494 -3.180 -2.758; H -3.469 -1.086 -3.518; H -3.033 0.447 -2.698; H -1.829 -0.372 -3.746; H 2.564 0.908 -5.471; H 3.778 2.208 -5.689; H 2.016 2.598 -5.707; H 3.164 3.731 -2.414; H 2.359 4.232 -3.937; H 4.119 3.842 -3.926; H 1.877 0.102 3.769; H 3.500 0.861 3.566; H 3.090 -0.639 2.676; H 0.854 2.234 3.158; H 1.271 3.000 1.598; H 2.485 2.965 2.917; H 5.241 -4.029 -2.532; H 4.476 -2.739 -3.512; H 3.783 -4.393 -3.527; H 2.658 -5.242 -1.543; H 2.515 -4.201 -0.091; H 4.115 -4.865 -0.549; H -0.661 -2.310 3.908; H -5.157 -1.212 3.621; H -5.028 2.592 0.172; H -1.314 3.550 2.763; H -4.252 -2.140 -1.259; H 5.035 1.429 -3.623; H 0.503 2.405 -3.678; H 0.069 0.155 1.888; H 4.248 2.029 1.349; H 5.167 -2.557 -0.396; H 1.408 -3.524 -2.920; H -1.339 -0.472 3.452; H -1.537 -2.005 2.134; H -4.033 -1.370 1.980; H -3.665 0.103 3.328; H -4.313 1.256 1.471; H -3.211 1.789 -0.149; H -2.257 1.796 2.938; H -1.280 2.260 1.219; H -3.763 -0.373 -0.475; H -2.849 -2.062 0.186; H -0.719 -1.118 -0.107; H -1.445 0.635 -0.852; H -0.042 -0.356 -1.847; H 3.972 1.439 -1.935; H 3.592 0.052 -3.367; H 1.250 0.563 -3.374; H 1.446 2.007 -1.959; H 0.724 0.994 0.176; H 1.482 -0.775 0.845; H 2.831 1.998 -0.084; H 3.779 0.294 0.486; H 4.356 -1.178 -1.590; H 3.328 -1.854 0.026; H 1.380 -2.332 -1.299; H 2.267 -1.723 -3.021"}}}, "run_times": ["rev-vdW-DF2 relaxation of a crystal and its cell in VASP (208 atoms): 872 s on 32 vCPUs (AMD EPYC).", "single points on a crystal, up to r²SCAN+rVV10, in VASP (208 atoms): 398 s on 32 vCPUs (AMD EPYC).", "single points on a crystal, up to PBE0, in VASP (208 atoms): 1,277 s on 32 vCPUs (Intel Xeon).", "a search of a molecule's shapes, with the learned potential OrbMol-v2, 4 runs (52 to 104 atoms): 97 to 940 s each on 8 vCPUs (AMD EPYC, Intel Xeon).", "rev-vdW-DF2 relaxation of a molecule in VASP, 2 runs (52 atoms): 637 to 803 s each on 16 vCPUs (AMD EPYC).", "single points on a molecule, up to r²SCAN+rVV10, in VASP (52 atoms): 448 s on 16 vCPUs (AMD EPYC).", "single points on a molecule, up to PBE0, in VASP (52 atoms): 578 s on 16 vCPUs (AMD EPYC).", "rev-vdW-DF2 relaxation of a molecule in VASP, 2 runs (104 atoms): 2,399 to 5,492 s each on 32 vCPUs (AMD EPYC, Intel Xeon).", "single points on a molecule, up to r²SCAN+rVV10, in VASP (104 atoms): 821 s on 32 vCPUs (AMD EPYC).", "single points on a molecule, up to PBE0, in VASP (104 atoms): 501 s on 32 vCPUs (AMD EPYC)."]}